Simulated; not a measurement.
{"material": "amorphous SiO₂/largely crystalline HfO₂ with an oxide layer of 50% Al and 50% La", "family": "dipole layers between amorphous silica and largely crystalline hafnia", "design": {"dopant": "Al", "codopant": "La", "share": 50}, "added_cations_1e14_per_cm2": {"Al": 3.63, "La": 3.63}, "method": "Learned potentials made this structure. NEP89 quenched the two films, and PET-MAD relaxed them, and then, with every mass set to 25 u, melted the middle of the stack at 5000 K, held it at 3200 K for 4.5 ps, cooled it to 1400 K in 9 ps and then to 100 K, and relaxed it. r²SCAN at 500 eV (PAW, Γ point, dipole correction) then relaxed it for up to 12 steps, towards 0.12 eV/Å. Atoms tagged 0 stayed where the potentials put them, and those tagged 2 moved as one body. The undoped stacks' and crystalline oxides' values were calculated beforehand in the DFT code, with the same PAW files. A threshold shift is the vacuum step of a blank, which is the same stack with a layer of HfO₂, less this stack's.", "check_against_measurements": "This method missed its check: for six elements, differences between mean shifts were 0.32 V off, where 0.25 was allowed and predicting no change gives 0.44. That supports a large change's direction, and not its size. The other quantities are unchecked. Measured with Al alone, in other stacks: +40 mV for each 10¹⁴/cm² (Suarez-Segovia et al., IEEE Electron Device Letters), and +0.12 V for 0.56 nm of its oxide (Zheng et al., IEEE Transactions on Electron Devices, 2022).", "limits": "There is no silicon channel, gate metal or fixed charge, and the layer was put at the interface by hand. The potentials have no explicit long-range electrostatics. PET-MAD's energies favour large dipoles more than r²SCAN's do, so it probably exaggerates differences between layers. The slab's free faces can set its gap. The melt's height is fixed by an assumed volume for each oxide, which the added thickness mostly repeats.", "note": "This is one small glass. Its step scatters from glass to glass by 0.6 to 1.2 V, depending on the layer, so only the mean of many is a prediction. A state's shares are as the DFT code divides it among the atoms, and another division would give other shares.", "zero_of_the_shifts": "The blank only adds HfO₂ to HfO₂, which should shift nothing, yet its vacuum step lies 0.26 ± 0.05 V from that of the stack with no layer, for an unknown cause. So the zero of these shifts is unsure by about that much, and those from the blank were mostly more negative than the measured ones.", "threshold_shift_of_all_cells_V": {"mean": -0.405, "standard_error": 0.08, "cells": 128, "mean_from_the_stack_with_no_layer": -0.14}, "r2SCAN": {"vacuum_step_hafnia_less_silica_eV": -0.335, "slab_gap_eV": 4.145, "highest_filled_state_shares": {"O": 0.95, "Si": 0.01, "Hf": 0.03, "Al": 0.0, "La": 0.0}, "lowest_empty_state_shares": {"O": 0.33, "Si": 0.0, "Hf": 0.41, "Al": 0.0, "La": 0.25}, "threshold_shift_V": -1.189, "largest_force_left_eV_per_angstrom": 0.11, "dopants": {"Al": {"effective_coordination_number": 4.08, "oxygen_bond_angstrom": 1.773, "share_of_its_oxygens_on_Si": 0.67, "share_of_its_oxygens_on_Hf": 0.27}, "La": {"effective_coordination_number": 5.81, "oxygen_bond_angstrom": 2.457, "share_of_its_oxygens_on_Si": 0.55, "share_of_its_oxygens_on_Hf": 0.45}}, "Si_O_Si_bridges": 40, "oxygens_on_one_Si": 16, "O_O_bonds": 0}, "structure_from_the_learned_potentials": {"cell_angstrom": [10.5, 10.5, 29.0], "elements": "O Si Si O O O Si O O O O Si O Si Si O Si Si O O O Si Si O O O O O O O O O Si O O O Si Si O O O Si O O O O Si O Si O Si O O O O Si O O Si Si O O Si Si O O Si O Si O O O Hf O O Hf O O Hf O O O Hf Hf Hf O O Hf O O Hf O O Hf O O O Hf O O O O O O Hf Hf O O O O O O O O O O O Hf Hf O O O O O O Hf Hf O O Hf O O Hf Hf Hf O O O O Hf O Hf Hf Hf O Al O O O La La O La Al O O O O La Al O O Al O", "tags": "11011110011110101111101110110111100101000000001100000110011111001001000012212211222112212211122211111112211121121222122111212212221122222111122111111111111111111111", "positions_angstrom": [[0.689, 0.627, 9.628], [1.677, 8.005, 9.456], [0.545, 3.571, 8.888], [10.117, 5.739, 12.114], [10.373, 4.629, 9.879], [6.74, 4.665, 13.612], [5.175, 5.069, 13.841], [4.433, 6.752, 5.301], [5.133, 9.379, 5.796], [0.743, 8.681, 12.916], [4.864, 5.487, 9.535], [10.017, 6.045, 10.533], [0.87, 3.319, 12.572], [8.955, 9.348, 6.937], [6.603, 1.001, 15.472], [5.259, 4.156, 5.356], [10.001, 9.67, 12.584], [8.474, 8.985, 15.019], [8.708, 9.057, 13.39], [3.371, 1.108, 9.1], [7.578, 2.466, 11.959], [8.358, 6.497, 8.191], [3.372, 9.847, 11.518], [5.9, 1.773, 10.007], [1.66, 2.881, 9.807], [4.256, 7.725, 7.738], [8.67, 6.534, 9.782], [9.908, 9.299, 15.692], [6.817, 6.023, 8.114], [7.117, 9.942, 15.159], [7.739, 7.614, 15.598], [5.089, 1.051, 14.87], [4.918, 0.667, 9.409], [9.848, 2.943, 7.913], [9.446, 10.3, 8.151], [3.589, 9.204, 12.942], [4.066, 5.213, 5.735], [2.056, 1.348, 9.978], [5.896, 3.523, 7.767], [5.955, 1.586, 5.841], [10.474, 4.151, 5.624], [6.244, 3.152, 6.221], [1.408, 8.662, 7.974], [2.59, 8.597, 5.733], [10.284, 9.016, 6.012], [8.441, 7.936, 7.511], [7.322, 2.454, 10.413], [8.551, 1.558, 9.798], [6.064, 0.06, 6.455], [7.864, 3.404, 6.034], [1.165, 8.214, 6.441], [2.559, 4.74, 5.287], [1.379, 4.453, 7.79], [9.487, 9.865, 11.008], [2.476, 0.895, 11.557], [1.242, 4.994, 6.238], [0.971, 6.608, 6.27], [2.578, 6.656, 9.386], [0.073, 4.559, 13.236], [9.588, 0.319, 9.683], [4.726, 10.109, 10.651], [7.162, 4.0, 9.869], [9.262, 3.897, 6.699], [3.867, 6.323, 8.528], [2.41, 9.009, 10.488], [5.434, 0.229, 7.955], [4.122, 8.143, 6.14], [0.437, 7.365, 10.259], [6.134, 4.733, 8.828], [9.126, 5.378, 7.341], [7.634, 10.082, 6.298], [3.843, 5.244, 7.334], [3.486, 2.269, 18.054], [5.31, 7.864, 21.896], [5.309, 0.087, 21.703], [0.132, 2.595, 18.594], [8.81, 7.863, 21.895], [7.062, 5.377, 23.658], [10.472, 7.895, 18.421], [5.037, 3.431, 18.696], [8.812, 0.087, 21.703], [0.059, 2.937, 23.708], [8.81, 4.085, 23.284], [8.804, 5.186, 19.551], [7.263, 2.599, 18.227], [3.559, 5.378, 23.658], [8.808, 2.613, 21.895], [3.343, 7.669, 17.73], [3.559, 8.186, 23.71], [7.059, 2.936, 23.713], [8.59, 10.36, 19.56], [0.278, 1.34, 20.111], [8.979, 6.499, 17.94], [8.811, 9.334, 23.286], [0.06, 8.186, 23.709], [0.06, 0.128, 23.66], [6.458, 5.794, 17.792], [1.766, 5.333, 19.574], [3.046, 8.112, 15.707], [8.753, 8.986, 18.059], [7.084, 6.635, 20.014], [5.311, 8.232, 17.31], [0.024, 9.344, 19.829], [0.059, 5.378, 23.658], [1.81, 4.084, 23.284], [7.122, 7.72, 18.122], [3.575, 6.232, 20.116], [6.667, 1.063, 17.08], [7.06, 0.126, 23.66], [3.468, 1.246, 20.041], [6.925, 1.223, 19.93], [8.811, 5.337, 21.7], [2.012, 3.625, 18.568], [1.81, 0.086, 21.703], [5.31, 5.338, 21.702], [5.31, 2.613, 21.897], [6.774, 9.221, 19.502], [5.31, 4.084, 23.285], [7.059, 6.749, 22.184], [0.043, 6.62, 20.053], [3.897, 3.213, 16.317], [1.54, 6.57, 18.006], [1.81, 2.612, 21.895], [9.021, 3.811, 17.854], [3.56, 2.937, 23.711], [3.559, 1.497, 22.186], [5.435, 5.265, 19.534], [7.06, 8.185, 23.712], [1.809, 5.338, 21.701], [1.81, 9.334, 23.285], [0.002, 4.116, 19.918], [3.516, 9.024, 19.48], [0.059, 6.748, 22.184], [5.311, 9.334, 23.286], [0.058, 1.498, 22.185], [1.809, 7.864, 21.893], [3.56, 0.128, 23.661], [7.587, 1.998, 14.704], [5.258, 5.688, 15.38], [1.795, 10.366, 19.5], [4.258, 0.475, 17.784], [7.059, 1.498, 22.186], [3.559, 6.749, 22.184], [5.083, 10.347, 19.485], [4.555, 6.41, 13.133], [1.372, 1.725, 12.984], [4.264, 3.746, 13.684], [7.199, 4.024, 19.792], [1.59, 9.073, 17.789], [1.518, 10.072, 15.603], [2.193, 7.004, 13.185], [6.608, 3.662, 16.595], [8.122, 5.201, 15.903], [3.94, 2.387, 14.739], [1.566, 1.21, 17.822], [4.016, 5.707, 17.817], [9.227, 4.032, 13.968], [8.992, 1.351, 18.291], [5.232, 8.232, 14.818], [7.722, 3.195, 13.474], [0.986, 5.43, 14.233], [0.053, 0.603, 13.17], [5.071, 4.621, 16.805], [2.394, 1.567, 14.389]]}, "structure_after_r2SCAN": {"cell_angstrom": [10.5, 10.5, 29.0], "elements": "O Si Si O O O Si O O O O Si O Si Si O Si Si O O O Si Si O O O O O O O O O Si O O O Si Si O O O Si O O O O Si O Si O Si O O O O Si O O Si Si O O Si Si O O Si O Si O O O Hf O O Hf O O Hf O O O Hf Hf Hf O O Hf O O Hf O O Hf O O O Hf O O O O O O Hf Hf O O O O O O O O O O O Hf Hf O O O O O O Hf Hf O O Hf O O Hf Hf Hf O O O O Hf O Hf Hf Hf O Al O O O La La O La Al O O O O La Al O O Al O", "tags": "11011110011110101111101110110111100101000000001100000110011111001001000012212211222112212211122211111112211121121222122111212212221122222111122111111111111111111111", "positions_angstrom": [[0.521, 0.828, 9.666], [1.646, 7.997, 9.45], [0.545, 3.571, 8.888], [9.986, 5.83, 12.104], [10.354, 4.63, 9.876], [6.311, 4.753, 13.362], [4.751, 5.257, 13.469], [4.433, 6.752, 5.301], [5.133, 9.379, 5.796], [0.381, 8.723, 12.975], [4.861, 5.486, 9.526], [9.974, 6.046, 10.514], [0.44, 3.353, 12.411], [8.955, 9.348, 6.937], [6.138, 1.261, 15.409], [5.259, 4.156, 5.356], [9.733, 9.753, 12.521], [8.002, 9.191, 14.893], [8.351, 9.399, 13.307], [3.252, 1.039, 8.989], [7.379, 2.396, 11.983], [8.358, 6.497, 8.191], [3.211, 9.927, 11.466], [5.71, 1.832, 9.99], [1.727, 2.954, 9.779], [4.256, 7.725, 7.738], [8.629, 6.536, 9.778], [9.422, 9.207, 15.703], [6.817, 6.023, 8.114], [6.723, 10.221, 15.139], [7.13, 7.831, 15.156], [4.75, 1.37, 14.584], [4.809, 0.668, 9.369], [9.848, 2.943, 7.913], [9.446, 10.3, 8.151], [3.318, 9.374, 12.927], [4.066, 5.213, 5.735], [1.986, 1.391, 9.904], [5.896, 3.523, 7.767], [5.955, 1.586, 5.841], [10.474, 4.151, 5.624], [6.244, 3.152, 6.221], [1.408, 8.662, 7.974], [2.59, 8.597, 5.733], [10.284, 9.016, 6.012], [8.441, 7.936, 7.511], [7.16, 2.438, 10.427], [8.353, 1.541, 9.75], [6.064, 0.06, 6.455], [7.864, 3.404, 6.034], [1.165, 8.214, 6.441], [2.559, 4.74, 5.287], [1.379, 4.453, 7.79], [9.344, 9.854, 10.919], [2.364, 0.974, 11.481], [1.242, 4.994, 6.238], [0.971, 6.608, 6.27], [2.582, 6.684, 9.376], [-0.247, 4.58, 13.203], [9.461, 0.369, 9.657], [4.592, 10.124, 10.618], [7.117, 3.993, 9.898], [9.262, 3.897, 6.699], [3.867, 6.323, 8.528], [2.243, 9.105, 10.452], [5.434, 0.229, 7.955], [4.122, 8.143, 6.14], [0.406, 7.343, 10.222], [6.134, 4.733, 8.828], [9.126, 5.378, 7.341], [7.634, 10.082, 6.298], [3.843, 5.244, 7.334], [2.66, 2.724, 17.668], [4.525, 8.372, 21.512], [4.524, 0.595, 21.318], [-0.631, 3.034, 18.24], [8.024, 8.371, 21.51], [6.276, 5.885, 23.273], [9.719, 8.414, 17.878], [4.28, 3.814, 18.366], [8.027, 0.595, 21.318], [-0.726, 3.444, 23.323], [8.024, 4.592, 22.9], [8.051, 5.651, 19.202], [6.503, 3.039, 17.974], [2.773, 5.886, 23.273], [8.022, 3.121, 21.51], [2.664, 8.02, 17.589], [2.774, 8.694, 23.325], [6.274, 3.444, 23.328], [7.811, 10.802, 19.21], [-0.466, 1.816, 19.75], [8.22, 6.951, 17.582], [8.026, 9.841, 22.902], [-0.725, 8.694, 23.324], [-0.725, 0.636, 23.275], [5.767, 6.145, 17.464], [0.917, 5.802, 19.207], [2.475, 8.326, 15.47], [7.902, 9.435, 17.713], [6.294, 7.065, 19.674], [4.615, 8.646, 17.076], [-0.736, 9.841, 19.324], [-0.727, 5.886, 23.273], [1.025, 4.591, 22.899], [6.374, 8.128, 17.915], [2.771, 6.783, 19.649], [5.854, 1.308, 17.015], [6.274, 0.634, 23.275], [2.728, 1.755, 19.632], [6.155, 1.694, 19.617], [8.026, 5.845, 21.315], [1.225, 4.103, 18.18], [1.025, 0.594, 21.318], [4.525, 5.846, 21.317], [4.525, 3.121, 21.512], [6.004, 9.672, 19.248], [4.525, 4.592, 22.9], [6.274, 7.257, 21.799], [-0.748, 7.113, 19.644], [3.26, 3.599, 15.956], [0.784, 7.001, 17.612], [1.025, 3.12, 21.51], [8.246, 4.257, 17.56], [2.774, 3.445, 23.326], [2.774, 2.005, 21.801], [4.66, 5.646, 19.174], [6.275, 8.693, 23.327], [1.024, 5.845, 21.316], [1.025, 9.841, 22.9], [-0.77, 4.57, 19.579], [2.852, 9.527, 19.228], [-0.726, 7.256, 21.799], [4.525, 9.842, 22.902], [-0.727, 2.006, 21.8], [1.024, 8.372, 21.508], [2.774, 0.635, 23.276], [7.255, 2.254, 14.807], [4.732, 5.952, 14.997], [1.087, 10.831, 19.136], [3.283, 0.867, 17.338], [6.274, 2.006, 21.801], [2.774, 7.257, 21.799], [4.368, 10.864, 19.029], [4.145, 6.568, 12.72], [1.107, 1.832, 12.784], [3.821, 3.942, 13.336], [6.433, 4.468, 19.492], [1.017, 9.473, 17.503], [1.122, 10.316, 15.343], [1.826, 7.013, 13.375], [5.873, 3.943, 16.285], [7.449, 5.502, 15.639], [3.55, 2.652, 14.487], [0.757, 1.658, 17.454], [3.345, 6.08, 17.429], [8.827, 4.207, 13.858], [8.219, 1.802, 17.965], [4.777, 8.483, 14.64], [7.358, 3.298, 13.42], [0.713, 5.295, 14.261], [-0.16, 0.679, 13.044], [4.401, 4.979, 16.468], [2.065, 1.735, 14.205]]}, "run_times": ["melt and quench of 2 cells with the learned potential PET-MAD, 64 runs (164 atoms): 2,289 to 4,539 s each on 4 vCPUs (AMD EPYC, Intel Xeon).", "r²SCAN relaxation, 128 runs (164 atoms): 127 to 995 s each on 16 vCPUs (AMD EPYC, Intel Xeon).", "HSE06 single point, 4 runs (164 atoms): 463 to 758 s each on 16 vCPUs (AMD EPYC)."]}